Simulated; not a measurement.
{"formula": "Nb2(PO4)3", "space_group": "C2/c", "property": "magnetic moments under pressure", "method": {"name": "r²SCAN, from cells of slightly less and more volume with the shape and atoms relaxed, at 0 K", "program": "dft", "known_error": "In our tests of r²SCAN on three strongly magnetic metals, the net moment's fall with pressure was within 12% of the measured one in two of them, but three times too small in YFe₂, and in 29 crystals whose d ln m/d ln V was 1 or more, another meta-GGA found no magnetic order in half, and typically differed by a factor of two in the rest."}, "notes": ["The remaining notes are on the crystal's structure and ground state.", "Without a U, r²SCAN can turn an insulating oxide or halide with moments into a metal.", "r²SCAN can give a metal moments that are too large, or that the real one lacks, and can choose the wrong order."], "caution": "The crystal's structure or ground state is in some doubt; see the notes after the results.", "values": {"log_moment_slope_with_log_volume": 0.41, "hydrostatic_bulk_modulus_GPa": 69.4}, "structure": {"cell": {"a": 15.166, "b": 8.751, "c": 8.925, "beta": 123.86}, "sites": [["Nb", "8f", 0.1073, 0.2491, 0.0757], ["P", "4e", 0, 0.4673, 0.25], ["P", "8f", 0.1404, 0.1114, 0.7449], ["O", "8f", 0.0465, 0.1822, 0.5738], ["O", "8f", 0.0653, 0.4318, 0.9176], ["O", "8f", 0.0768, 0.3682, 0.2331], ["O", "8f", 0.133, 0.138, 0.9064], ["O", "8f", 0.1421, 0.0625, 0.2191], ["O", "8f", 0.2429, 0.1789, 0.7789]], "relaxed_in": "r²SCAN", "starting_structure": "a measured one from the Crystallography Open Database"}, "ground_state": {"method": "r²SCAN", "program": "dft", "energy_above_hull_meV_per_atom": 0, "magnetic_order": "ferromagnetic", "kind_of_order_is_decided_in_this_method": false}, "notes_on_the_results": {"notes": ["With 2% less and more volume (steps of 0.02 in ln V), and the shape and atoms relaxed, in the same magnetic order, the pressure changes by +1.15 and −1.62 GPa, which is a bulk modulus of 69.4 GPa. Each 1% of volume changes a by −0.02%, b by −0.09% and c by 0.81%, and the angles too.", "The integral of the spin density's size, which is 0.07 μB per atom, changes by −0.93% when squeezed and by +0.71% when stretched, so d ln m/d ln V is 0.41. The net moment doesn't change.", "The remaining notes are on the crystal's structure and ground state.", "The crystal's relaxation began in space group R-3c with 34 atoms in the primitive cell, and didn't keep that symmetry.", "The magnetic order is undecided, since the lowest states are too close to rank with confidence.", "The ground state's Fermi level lies about 0.2 eV above a gap of about 3.4 eV, with 2 electrons between them for every 34 atoms."]}, "run_times": {"this_property": ["r²SCAN relaxation in a fixed cell, 9 runs (34 atoms, 200 k-points, spin-polarised): from 65 s (1 step) to 5.3 min (6 steps) on 16 vCPUs (AMD EPYC), summing to 30 min."]}}